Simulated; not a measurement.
{"film": "amorphous Ga–Zn oxide (Ga:Zn = 2:1)", "defect": "an oxygen vacancy", "method": "Plane-wave PAW DFT in VASP 6.6.1, with the potentials In_d, Ga_d_GW, Zn, O and H, at 450 eV, in a periodic amorphous cell of about 72 metal atoms, made self-consistent at the one k-point (¼, ¼, ¼). Each run begins with a rough one in PBEsol, which in a charged cell gives a BRMIX warning, as it starts from neutral atoms. Every run is a single point at a structure that r²SCAN relaxed in our DFT code, in a cell that a learned potential had quenched. A defect's structure is a minimum from a search about one site. It needn't be the lowest there, nor its charge the stable one. The cell has one defect for about 100 O, and a uniform background cancels any charge. Its O are matched to the perfect film's by the least movement, which also names any vacant site, and a distance from the defect is from the nearest of that site and its H. The O K edge is the absorption of X-rays by one O's 1s electron, in the dipole approximation, as the mean of three polarisations. The cell is made self-consistent, without spin, with a whole 1s electron or half of one taken from that O and from the cell, in the meta-GGA r²SCAN or LAK. With that density held, the empty levels are found at four special k-points. A line's energy is its level, plus the cost in total energy of the whole hole in the same functional, plus one constant for each method, which puts crystalline ZnO's highest peak at 537.6 eV, the median of seven published spectra, which span 1.1 eV. Lines are Gaussians, 1 eV wide at half height, and there are no vibrations or excitations of a second electron. Everything is for 528 to 548 eV. The edge is where the cross-section first reaches 0.25 Mb, the mean energy is weighted by it, and a peak is a maximum that stands out by 3% of the highest. An initial-state shift is the depth of r²SCAN's 1s level with no hole, less the mean in the perfect cell. For that, the levels of the half of the atoms that lie furthest from the defect are aligned with the perfect cell's. The O is the hydroxyl's, or at a vacancy the one within 4 Å whose level the vacancy changes most, up or down. It's compared with the O at the same site of the perfect film. A film's spectrum would be the mean over all its O. The initial-state shifts aren't corrected for the charged defect's periodic images or background. In, Ga and Zn count as bonded to O within 2.65, 2.35 and 2.5 Å, and to H within 2.45, 2.2 and 2.25, and H to O within 1.3.", "film's_making": "The film is modelled by 8 cubic, periodic and stoichiometric cells of 168 atoms, with no surface and no hydrogen of their own. A learned potential cooled each from a melt, at 10 K/ps from 1,900 to 700 K, at no pressure. r²SCAN relaxed the cells to zero pressure, though a cube keeps a shear stress of about 1 GPa, and aged them: it put a vacancy (neutral, and +2) or a proton at each O, or a hydride beside each metal atom, relaxed, undid that and relaxed again, and kept any form that was over 0.04 eV lower with no O–O or metal–metal bond. A wider search can still find lower ones. A sputtered or ALD film isn't made so, and its structure may differ.", "known_errors": "At three sites in r²SCAN with a whole hole, a 3×3×3 mesh in place of the four k-points changed the cross-section by 1% on average, and moved the edge and peaks by at most 0.1 eV, though a faint peak can come or go. No larger cell was tried, and no second code has repeated a spectrum.", "lab_check": "Six measured peaks of crystalline β-Ga₂O₃, In₂O₃ and Mg(OH)₂ were compared with our nearest ones. On the scale that we had fixed beforehand, from the highest peaks of ZnO and MgO, r²SCAN's with a whole hole were 1.0 eV off on average, or 30% of the peaks' spacing, which misses our bar of 15%. That matched different peaks of MgO, so after seeing the spectra we set the scale here on ZnO alone. On it the miss is 0.5 eV (15%) with a whole hole in either functional, which is no fresh test. Half a hole does as well on the oxides, but gives no separate first peak in the hydroxide. The heights weren't checked, and we found no measured spectrum of a film like these or of a defect.", "series": "O K edges: oxygen vacancies in amorphous Ga–Zn oxide (Ga:Zn = 2:1)", "cell": {"name": "cell 4, site 161", "atoms_with_no_defect": "Ga48 Zn24 O96", "side_Å": 12.8, "film's_density_g/cm³": 5.08}, "charge": "+2", "metals_about_the_vacant_site_in_the_perfect_film": "Ga2Zn", "atoms_within_4_Å_of_the_defect_or_described_below,_by_their_numbers_in_this_cell,_xyz_in_Å": "the vacant site: 0.00 0.00 0.00; O 80: -0.86 1.11 -0.93; Ga 42: -1.21 -0.72 -1.35; Ga 30: 0.15 1.09 2.12; O 121: 1.93 0.69 1.51; O 145: -1.16 -2.32 -0.46; O 86: -0.80 -0.43 2.67; Zn 66: 2.64 -1.03 0.52; Ga 39: -1.47 2.67 -0.02; O 78: -0.93 2.48 1.73; O 74: -0.18 -1.23 -2.91; O 132: 2.04 0.45 -2.52; O 149: 1.73 -2.83 0.65; O 111: -2.58 -0.28 -2.56; Zn 56: -1.88 1.56 -2.73; Zn 55: 2.66 2.49 0.64; O 95: 3.00 -1.76 -1.41; Ga 6: 0.67 0.24 -3.72; Ga 45: -1.57 -3.28 1.14; Ga 23: 0.18 -1.94 3.37", "about_this_form": ["The film doesn't go back once this defect is undone, so its changes include a lasting rearrangement."], "O": "atom 121", "is": "the most changed O within 4 Å", "neighbours_(and_how_many_O_each_metal_has)": "Ga at 1.93 Å (4 O), Ga at 2.01 Å (4 O), Zn at 2.10 Å (4 O), Zn at 2.12 Å (4 O)", "from_the_defect_Å": 2.54, "in_the_perfect_film": "Ga at 1.99 Å (5 O), Zn at 1.99 Å (4 O), Ga at 2.02 Å (5 O), Zn at 2.13 Å (4 O)", "moved_from_there_Å": 0.39, "initial-state_shift_in_r²SCAN_eV": 1.41, "of_which_the_change_from_the_perfect_film_eV": 0.91, "absorption_in_the_perfect_film": {"cross-section_in_Mb_at_every_0.5_eV_from_528_eV": {"r²SCAN, whole hole": "0.00 0.00 0.00 0.00 0.00 0.00 0.00 0.01 0.07 0.27 0.67 1.15 1.49 1.53 1.28 0.98 0.80 0.67 0.54 0.51 0.50 0.47 0.43 0.44 0.42 0.41 0.40 0.41 0.43 0.47 0.52 0.59 0.58 0.46 0.39 0.37 0.35 0.37 0.41 0.45 0.47", "r²SCAN, half a hole": "0.00 0.00 0.00 0.00 0.00 0.00 0.01 0.04 0.13 0.28 0.53 0.88 1.28 1.54 1.52 1.31 1.12 0.89 0.77 0.76 0.71 0.61 0.55 0.52 0.51 0.50 0.48 0.48 0.51 0.54 0.61 0.67 0.63 0.56 0.50 0.44 0.43 0.44 0.46 0.51 0.53", "LAK, whole hole": "0.00 0.00 0.00 0.00 0.00 0.00 0.00 0.02 0.09 0.33 0.76 1.22 1.48 1.44 1.19 0.90 0.73 0.61 0.51 0.49 0.48 0.45 0.42 0.42 0.40 0.38 0.38 0.39 0.41 0.45 0.51 0.58 0.57 0.46 0.39 0.36 0.33 0.36 0.40 0.45 0.46"}, "peaks_in_eV_(and_Mb)": {"r²SCAN, whole hole": "534.3 (1.56), 543.7 (0.60)", "r²SCAN, half a hole": "534.7 (1.57), 543.5 (0.67)", "LAK, whole hole": "534.2 (1.50), 543.7 (0.60)"}, "edge_eV": {"r²SCAN, whole hole": 532.47, "r²SCAN, half a hole": 532.41, "LAK, whole hole": 532.38}, "mean_energy_eV": {"r²SCAN, whole hole": 538.65, "r²SCAN, half a hole": 538.87, "LAK, whole hole": 538.6}}, "absorption_with_the_defect": {"cross-section_in_Mb_at_every_0.5_eV_from_528_eV": {"r²SCAN, whole hole": "0.00 0.00 0.00 0.00 0.00 0.00 0.00 0.00 0.02 0.10 0.55 1.54 1.91 1.52 1.11 0.80 0.66 0.67 0.74 0.71 0.62 0.52 0.45 0.43 0.42 0.41 0.41 0.44 0.45 0.43 0.45 0.48 0.44 0.38 0.33 0.29 0.29 0.32 0.37 0.42 0.41", "r²SCAN, half a hole": "0.00 0.00 0.00 0.00 0.00 0.00 0.00 0.01 0.03 0.13 0.43 1.01 1.64 1.86 1.51 1.13 0.90 0.90 0.95 0.91 0.81 0.69 0.62 0.59 0.54 0.49 0.51 0.55 0.52 0.54 0.60 0.59 0.50 0.43 0.37 0.35 0.35 0.40 0.44 0.45 0.43", "LAK, whole hole": "0.00 0.00 0.00 0.00 0.00 0.00 0.00 0.01 0.03 0.15 0.79 1.73 1.80 1.36 0.97 0.70 0.61 0.63 0.70 0.68 0.60 0.51 0.45 0.43 0.41 0.39 0.40 0.43 0.43 0.41 0.43 0.46 0.43 0.37 0.33 0.30 0.30 0.33 0.36 0.40 0.40"}, "peaks_in_eV_(and_Mb)": {"r²SCAN, whole hole": "533.9 (1.93), 537.1 (0.75), 543.5 (0.48)", "r²SCAN, half a hole": "534.4 (1.87), 537.0 (0.95), 543.2 (0.61)", "LAK, whole hole": "533.7 (1.89), 537.1 (0.71), 543.5 (0.46)"}, "edge_eV": {"r²SCAN, whole hole": 532.76, "r²SCAN, half a hole": 532.76, "LAK, whole hole": 532.63}, "mean_energy_eV": {"r²SCAN, whole hole": 538.36, "r²SCAN, half a hole": 538.62, "LAK, whole hole": 538.29}}, "change_from_the_perfect_film_eV": {"edge": {"r²SCAN, whole hole": 0.29, "r²SCAN, half a hole": 0.35, "LAK, whole hole": 0.25}, "mean energy": {"r²SCAN, whole hole": -0.29, "r²SCAN, half a hole": -0.25, "LAK, whole hole": -0.3}}, "run_times": ["r²SCAN ground state, with core levels and field gradients, in VASP, 2 runs (167 to 168 atoms): 762 to 847 s each on 16 vCPUs (AMD EPYC).", "r²SCAN single point with a core hole, and its absorption at that density, in VASP, 2 runs (167 to 168 atoms): 1,765 to 1,835 s each on 16 vCPUs (AMD EPYC, Intel Xeon).", "r²SCAN single point with half a core hole, and its absorption at that density, in VASP, 2 runs (167 to 168 atoms): 1,909 to 2,804 s each on 16 vCPUs (AMD EPYC, Intel Xeon).", "LAK single point with a core hole, and its absorption at that density, in VASP, 2 runs (167 to 168 atoms): 1,818 to 1,966 s each on 16 vCPUs (AMD EPYC, Intel Xeon).", "LAK ground state, with core levels and field gradients, in VASP, 2 runs (167 to 168 atoms): 558 to 626 s each on 16 vCPUs (AMD EPYC)."]}